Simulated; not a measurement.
{"formula": "SrAg2Te2", "space_group": "P-3m1", "property": "electronic permittivity and Born charges", "method": {"name": "HSE06 perturbation theory, with the ions held, on the structure from r²SCAN+rVV10", "program": "dft", "known_error": "In our tests of HSE06 on 19 crystals without moments, the electronic permittivity was typically 2% from the measured one, and at worst 35% too low."}, "notes": ["The indices and the reflectance, at normal incidence, hold well below the gap and above the vibrations, and the polarisability is by Clausius and Mossotti's relation. A single permittivity is a mean over directions, and the single index and the reflectance follow from the mean electronic permittivity. The principal indices are listed lowest first, and the birefringence is their spread.", "Tensors have x along a and y in the plane of a and b, and a Born tensor is that of the atom at its site's listed position, with a row for each direction of the field.", "The structure's stability wasn't tested in HSE06.", "The values leave out spin–orbit coupling.", "The remaining notes are on the crystal's structure and ground state.", "r²SCAN+rVV10 puts Cu's and Ag's filled d levels too high, so such a compound's gap is typically 0.6 to 1.1 eV too narrow, and can close.", "With spin–orbit coupling a gap in r²SCAN+rVV10 is usually too narrow, so it needn't be nearer the real one than the gap without."], "caution": "Some of these results are doubtful; see the notes after them.", "structure": {"cell": {"a": 4.661, "c": 7.665}, "sites": [["Ag", "2d", "1/3", "2/3", 0.3789], ["Sr", "1a", 0, 0, 0], ["Te", "2d", "1/3", "2/3", 0.7525]], "relaxed_in": "r²SCAN+rVV10", "starting_structure": "a calculated one from the Open Quantum Materials Database"}, "values": {"electronic_permittivity": 7.37, "refractive_index": 2.71, "principal_refractive_indices": [2.713, 2.713, 2.719], "birefringence": 0.005, "reflectance_below_the_gap": 0.213, "electronic_polarisability_Å3_per_formula_unit": 23.4, "electronic_permittivity_tensor": [[7.36, 0, 0], [0, 7.36, 0], [0, 0, 7.39]], "born_charges_e": [{"site": "Ag", "mean": 1.15, "tensor": [[1.21, 0, 0], [0, 1.21, 0], [0, 0, 1.04]]}, {"site": "Sr", "mean": 2.57, "tensor": [[2.43, 0, 0], [0, 2.43, 0], [0, 0, 2.86]]}, {"site": "Te", "mean": -2.44, "tensor": [[-2.42, 0, 0], [0, -2.42, 0], [0, 0, -2.47]]}]}, "ground_state": {"method": "r²SCAN+rVV10", "program": "dft", "energy_above_hull_meV_per_atom": 21, "magnetic_order": "none"}, "notes_on_the_results": {"notes": ["Where the gap without exact exchange is narrow or closed, as it is here, HSE06's electronic permittivity can be far off.", "The remaining notes are on the crystal's structure and ground state.", "Learned potentials relaxed some other structures of this formula and put them higher, and DFT didn't calculate them, so one may still be lower."]}, "run_times": {"this_property": ["HSE06 single point (5 atoms, 75 k-points): 11 s on 16 vCPUs (AMD EPYC).", "HSE06 DFPT permittivity and Born charges with their ground state (5 atoms, 75 k-points, 600-point k-mesh for the field's response in a reduced basis, 1,568-point k-mesh for the sum of the electric susceptibility, 18-point k-mesh for the exact exchange in that response): 7.7 min on 16 vCPUs (AMD EPYC).", "Together these used 2.1 vCPU-hours."]}}